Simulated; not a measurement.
{"formula": "PrRuSn", "space_group": "Pnma", "property": "surface energy and work function", "of": {"face": "(1 0 0)", "termination": "Pr, with Ru at 0.89 Å beneath it as cut"}, "method": {"name": "r²SCAN on a slab", "program": "our DFT code", "known_error": "In our r²SCAN tests, work functions were 0.2 eV too low on average and up to 0.7 (37 faces of 16 crystals), and five elements' mean surface energies within 21% of measurement; compounds' are untested."}, "notes": ["The surface stress is rough: in our test on one face of a metal, it went from 0.8 to 1.9 N/m with the mesh and the thickness.", "The cut breaks 16.8 Pr–Sn (3.33 to 3.43 Å), 11.2 Pr–Pr (3.74 to 3.95 Å), 5.6 Pr–Ru (3.05 Å) and 5.6 Ru–Sn (2.67 Å) bonds per nm², for the two new faces together.", "The slab is bare and stoichiometric. A learned potential (PET-OMat) chose its cut and starting positions, from which r²SCAN relaxed it. A reconstruction may have been missed, and no other thickness was tried.", "The values leave out spin–orbit coupling.", "The remaining notes are on the crystal's structure and ground state.", "A real form can lie above another if it is made at high pressure or temperature. DFT can also misrank two forms, as r²SCAN puts rutile above anatase, and hcp Co above bcc.", "Pr is calculated as trivalent, with its 4f electrons held in the core, so their moment and levels are left out. Its PAW file is pslibrary's, regenerated with an added f projector that was set by agreement with VASP.", "The ground state's values with spin–orbit coupling are our DFT code's without it, plus the changes that VASP finds in r²SCAN, since our DFT code can't add it with our PAW files that hold 4f electrons in the core."], "caution": "The crystal's structure or ground state is in some doubt; see the notes after the results.", "structure": {"cell": {"a": 7.696, "b": 4.864, "c": 7.352}, "sites": [["Pr", "4c", 0.0334, 0.25, 0.1904], ["Ru", "4c", 0.3506, 0.25, 0.9417], ["Sn", "4c", 0.1941, 0.25, 0.6129]], "relaxed_in": "r²SCAN", "starting_structure": "a calculated one from the Materials Project", "slab": {"atoms": 24, "thickness_A": 15.4, "surface_cell": {"a": 4.86, "b": 7.35, "gamma": 90.0}}}, "values": {"surface_energy_J_per_m2": 1.28, "work_function_eV": 2.63, "tensile_surface_stress_averaged_over_directions_N_per_m": 1.8, "outer_atoms_move_out_from_slab_middle_A": {"Pr": -0.18}}, "ground_state": {"method": "r²SCAN", "program": "our DFT code", "energy_above_hull_meV_per_atom": 58, "magnetic_order_without_4f_moments": "none"}, "notes_on_the_results": {"notes": ["The remaining notes are on the crystal's structure and ground state.", "Another structure of this formula, one built by analogy with a form of PrRuGe, in space group P4/nmm, lies 21 meV per atom below the crystal."]}, "run_times": {"this_property": ["The learned potential PET-OMat, first guess at the structure, which DFT may not use (12 atoms): 16 s on 4 vCPUs (Intel Xeon).", "The learned potential PET-OMat, screening and relaxations of candidate slabs, 3 runs (at most 112 atoms): from 41 s (1 face) to 4.7 min (15 faces) on 16 vCPUs (AMD EPYC), summing to 6.2 min.", "Our DFT code, r²SCAN relaxation in a fixed cell, 3 runs (24 atoms, cell with vacuum): from 27 s (40 k-points, 5 steps) to 49 s (40 k-points, 6 steps) on 16 vCPUs (AMD EPYC), summing to 1.9 min.", "Our DFT code, r²SCAN single point, 6 runs: from 15 s (12 atoms, 864 k-points) to 59 s (24 atoms, 96 k-points, cell with vacuum) on 16 vCPUs (AMD EPYC), summing to 3.4 min.", "Together these used 3.1 vCPU-hours.", "These runs were for 3 cuts of its faces together."]}}